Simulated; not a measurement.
{"formula": "Rb2Fe4O7", "space_group": "P-31m", "property": "orbital make-up of the electronic states", "method": {"name": "r²SCAN+U (U = 2.5 eV on Fe), with Löwdin's projections of the states", "program": "our DFT code", "known_error": "In our tests on eleven compounds of Cr to Ni, VASP's U, which acts on other orbitals than our DFT code's, gave the d states 1 to 9 points more of the valence edge, in one made the lowest empty state another band's, and moved the d states' centre up by up to 0.4 eV and the anion's p down by up to 0.6 in the five where those were compared, while another choice of orbitals often changes a share by 10 to 60% of itself."}, "notes": ["Our DFT code projects the states on free atoms' orbitals, made orthogonal by Löwdin's method, and our own script averages over energy, so counts and shares are approximate.", "A shell's centre is the mean energy of the middle 80% of its filled states, over all its element's atoms, and its marks are the means around their 10% and 90% points. Its count includes its share of the bonds, so a formally empty shell has one too.", "What a shell has below the lowest energy that is counted, as in the 2s bands of N, O and F, is left out, so its count can be short.", "Energies are from the valence-band top, and states are counted down to −12 eV, or −17 for Rb 4p. A shell may have gaps between its marks, so its centre is a mean and needn't be a level. Weight in a distant band can pull a mark far out, and the centre too.", "The U lowers the filled states of the shell that it acts on and raises the empty ones, so these figures depend on its size.", "The shares of the highest filled and the lowest empty state are means over any states that are degenerate with them. Those within 0.3 eV can differ, since a flatter band nearby can outweigh that state.", "The rest of the states lies in shells that aren't named, such as most elements' outer s, or in no orbital, as between the atoms. Most metals' empty p shells aren't projected on, so their neighbours' counts and shares take in part of that weight.", "These states are calculated without spin–orbit coupling, which would split Rb 4p.", "The remaining notes are on the crystal's structure and ground state.", "In our tests on oxides, the gap in r²SCAN with a U missed measured ones by 0.5 eV on average, and was about as often too wide as too narrow.", "r²SCAN+U can choose the wrong magnetic order, or give one to a crystal that really has none."], "structure": {"cell": {"a": 5.256, "c": 6.977}, "sites": [["Rb", "2c", "1/3", "2/3", 0], ["Fe", "2d", "1/3", "2/3", 0.5], ["Fe", "2e", 0, 0, 0.2704], ["O", "1a", 0, 0, 0], ["O", "6k", 0.347, 0, 0.3404]], "relaxed_in": "r²SCAN+U (U = 2.5 eV on Fe)", "starting_structure": "a calculated one from the Materials Project"}, "values": {"filled_shells": {"Rb 4p": {"electrons_per_atom": 5.9, "centre_eV": -10.36, "lower_mark_eV": -11.5, "upper_mark_eV": -9.4}, "Fe 3d": {"electrons_per_atom": 5.7, "centre_eV": -5.53, "lower_mark_eV": -6.8, "upper_mark_eV": -1.7}, "O 2p": {"electrons_per_atom": 5.2, "centre_eV": -2.73, "lower_mark_eV": -5.7, "upper_mark_eV": -0.9}}, "shares_within_0.3_eV_of_the_valence_band_top_percent": {"O 2p": 80, "Fe 3d": 18, "the rest": 2}, "shares_within_0.3_eV_of_the_conduction_band_bottom_percent": {"Fe 3d": 91, "O 2p": 7, "the rest": 2}, "shares_of_the_highest_filled_state_percent": {"O 2p": 82, "Fe 3d": 17, "the rest": 1}, "shares_of_the_lowest_empty_state_percent": {"Fe 3d": 90, "O 2p": 6, "the rest": 4}}, "ground_state": {"method": "r²SCAN+U", "program": "our DFT code", "energy_above_hull_meV_per_atom": 21, "magnetic_order": "antiferromagnetic"}, "notes_on_the_results": {"notes": ["The highest energy at which Rb 4p holds most of the states is −9.21 eV, and the next band begins 1.95 eV above that."]}, "run_times": {"this_property": ["Our DFT code, r²SCAN+U single point with density of states (26 atoms, 108 k-points, 576-point k-mesh for the density of states, spin-polarised): 2.3 min on 16 vCPUs (Intel Xeon)."]}}